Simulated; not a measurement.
{"formula": "Bi2WO6", "space_group": "Pca2_1", "property": "second-order optical susceptibility", "method": {"name": "r²SCAN perturbation theory to third order, for the electrons at low frequency with the ions held", "program": "The DFT code, with our own scripts for the figures over directions", "known_error": "In our tests on 17 crystals with gaps over 1.5 eV in r²SCAN, a main entry was typically 15% from the one measured with infrared light and at worst 3 times it, in NaNO₂, and small entries were far rougher."}, "notes": ["The response has local fields but no excitons, and keeps r²SCAN's own gap, which is about 2.6 eV on its k-mesh, though a mesh can miss the band edges.", "d is half of χ⁽²⁾, in Voigt's notation with x, y and z along a, b and c. Symmetry, and Kleinman's at low frequency, gives the entries that aren't listed, and all change sign in the inverted crystal.", "A powder's d is Kurtz and Perry's root mean square over orientations, which ignores phase matching. The largest d is a size, without its sign.", "Where a cation has a lone pair, as Pb, Bi and Sn can, r²SCAN can greatly overstate the polar distortion, as it did in PbTiO₃ and Sn₂P₂S₆.", "The tests that give the known error had no compound of Bi.", "The values leave out spin–orbit coupling."], "structure": {"cell": {"a": 5.48, "b": 16.569, "c": 5.5}, "sites": [["Bi", "4a", 0.0228, 0.0768, 0], ["Bi", "4a", 0.0242, 0.5768, 0.4917], ["W", "4a", -0.0042, 0.7503, 0.0297], ["O", "4a", 0.0701, 0.1422, 0.6092], ["O", "4a", 0.0755, 0.643, 0.0977], ["O", "4a", 0.2149, 0.7694, 0.7952], ["O", "4a", 0.2283, 0.2688, 0.8498], ["O", "4a", 0.2356, 1.0003, 0.2863], ["O", "4a", 0.2352, 0.5005, 0.7766]], "relaxed_in": "r²SCAN", "starting_structure": "a measured one from the Crystallography Open Database"}, "values": {"powder_d_pm_per_V": 7.08, "largest_d_with_pump_and_harmonic_polarised_alike_pm_per_V": 9.6, "light_polarised_for_that_d": "at θ = 39° from z and φ = 0° from x", "d_pm_per_V": {"d33": 8.28, "d31": 6.19, "d32": 4.27}, "refractive_indices_for_light_polarised": {"along a": 2.394, "along b": 2.401, "along c": 2.355}, "miller_ratio_pm_per_V": 0.069}, "ground_state": {"method": "r²SCAN", "program": "dft", "energy_above_hull_meV_per_atom": 0, "magnetic_order": "none"}, "notes_on_the_results": {"notes": ["Miller's ratio is the powder's d over the cube of the mean linear susceptibility. The run bounds its own numerical error at 0.01 pm/V in an entry of d.", "The remaining notes are on the crystal's structure and ground state.", "Without spin–orbit coupling, a wide gap in r²SCAN of an oxide of Bi is typically within about 10% of the measured edge of absorption."]}, "run_times": {"this_property": ["r²SCAN DFPT Raman tensors and χ⁽²⁾ with their ground state (36 atoms, 18 k-points, further k-points of its own for the field's response): 7.4 min on 16 vCPUs (AMD EPYC)."]}}